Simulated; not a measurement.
{"formula": "Y3Bi2As", "space_group": "P-3m1", "property": "relaxed structure and formation energy", "method": {"name": "r²SCAN+rVV10", "program": "dft"}, "notes": ["A learned potential took the relaxation's first steps, and DFT finished it. No distortion of lower symmetry was looked for, except any that an order of spins or orbitals brings, so the crystal may be unstable against one.", "The values with spin–orbit coupling rest on a further run, with no atom moved. All the others leave it out.", "The hull is built from a list of measured and predicted phases of these elements, in the same method. Most of those were relaxed by a learned potential and then loosely by DFT, which in a few left the potential's cell as it was.", "In our tests the cohesive energies of 22 transition metals missed by 0.4 eV per atom on average, and a compound carries its elements' errors in proportion.", "Without spin–orbit coupling, which lowers free atoms of Tl, Pb, Bi and Po, the cohesive energy is too high.", "The states at the Fermi level are averaged over about 0.1 eV.", "A label such as Y1 counts that element's sites, in the structure's order.", "The formation energy is relative to hcp Y (ferromagnetic in r²SCAN+rVV10, unlike the real metal; the moments lower that metal by about 40 meV per Y atom), rhombohedral Bi and grey As.", "Our list of phases has no other structure of this formula, so none was compared."], "structure": {"cell": {"a": 4.308, "c": 10.72}, "sites": [["Y", "1a", 0, 0, 0], ["Y", "2d", "1/3", "2/3", 0.3518], ["Bi", "2d", "1/3", "2/3", 0.8255], ["As", "1b", 0, 0, 0.5]], "relaxed_in": "r²SCAN+rVV10", "before_relaxation": {"source": "a calculated one from the Open Quantum Materials Database", "space_group": "P-3m1", "cell": {"a": 4.325, "c": 10.754}, "sites": [["Y", "1a", 0, 0, 0], ["Y", "2d", "1/3", "2/3", 0.3532], ["Bi", "2d", "1/3", "2/3", 0.825], ["As", "1b", 0, 0, 0.5]]}}, "values": {"formation_energy_eV_per_atom": -1.343, "energy_above_hull_meV_per_atom": 28, "cohesive_energy_eV_per_atom": 4.87, "band_gap_eV": 0.0, "states_at_fermi_level_per_eV_per_atom": 0.13, "unenhanced_sommerfeld_coefficient_mJ_per_K2_per_mol_of_atoms": 0.32, "density_g_per_cm3": 7.32, "volume_Å3_per_atom": 28.71, "magnetic_order": "none", "formation_energy_with_spin_orbit_eV_per_atom": -1.336, "band_gap_with_spin_orbit_eV": 0.0, "states_at_fermi_level_with_spin_orbit_per_eV_per_atom": 0.17, "dimensions_of_bonding": 3, "is_polar": false, "nearest_neighbours_Å": {"Y–As": 2.95, "Y–Bi": 3.11}, "neighbours": {"Y1": "6 Bi at 3.11 Å [octahedron]", "Y2": "3 As at 2.95 Å and 3 Bi at 3.13 Å", "Bi": "6 Y (3 at 3.11 and 3 at 3.13 Å) [octahedron]", "As": "6 Y at 2.95 Å [AsY₆ octahedron, angles 86 to 94°]"}, "lowest_mixture_of_other_formulas": [{"formula": "YBi", "space_group": "Fm-3m", "share_of_atoms": 0.667, "formation_energy_eV_per_atom": -1.141, "structure_is_from": "the Materials Project"}, {"formula": "YAs", "space_group": "Fm-3m", "share_of_atoms": 0.333, "formation_energy_eV_per_atom": -1.831, "structure_is_from": "the Materials Project"}], "energy_above_that_mixture_meV_per_atom": 28}, "notes_on_the_results": {"notes": ["Through its 3 As, Y2 shares edges with 3 Y, and corners with 9 Y (Y–As–Y 94 to 180°). That count leaves out Bi.", "No lower state came from starting with parallel spins.", "Its electrons could fill whole bands, but these overlap the next by at least 1.12 eV."], "on_the_method": {"known_error": "On compounds with a large volume per atom in our tests, it missed measured formation enthalpies by 0.06 eV per atom and volumes by 1.7% on average. Its competing phases and elements may have used any of our builds. Put on one zero, their energies agreed within 0.13 meV per atom in nine of ten, but about one magnetic run in fifty ended in another state."}}, "run_times": {"relaxation_and_ground_state": ["The learned potential PET-MAD, first guess at the structure, which DFT may not use (6 atoms): 12 s on 4 vCPUs (AMD EPYC).", "r²SCAN+rVV10 single point, 5 runs (6 atoms): from 8 s (243 k-points, light settings) to 14 s (576 k-points) on 4 vCPUs (AMD EPYC), summing to 52 s.", "r²SCAN+rVV10 relaxation (6 atoms, 243 k-points, 5 steps): 7 s on 16 vCPUs (AMD EPYC).", "r²SCAN+rVV10 single point with band energies (6 atoms, 243 k-points, bands at 139 k-points): 7 s on 16 vCPUs (AMD EPYC).", "r²SCAN+rVV10 single point with density of states (6 atoms, 144 k-points, 1,152-point k-mesh for the density of states): 12 s on 4 vCPUs (AMD EPYC).", "r²SCAN+rVV10+SOC single point with density of states (6 atoms, 144 k-points, 1,152-point k-mesh for the density of states): 8 s on 16 vCPUs (AMD EPYC).", "Together these used 11 vCPU-minutes."]}}